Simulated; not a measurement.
{"material": "P-62m TaN(10-11) on Fddd TiSi₂(111)", "family": "joints between two conductors", "design": {"substrate": "TiSi2", "film": "TaN", "fit": 1}, "method": "One abrupt interface between two stoichiometric slabs in vacuum, at 0 K, with the film strained to the substrate. Indices are on the axes of each space group's standard setting. Each crystal was relaxed beforehand in r²SCAN+rVV10 in VASP. The learned potential PET-MAD ranked its faces and endings, and with D3 chose the arrangement, and but for magnetic metals and some other magnets set the film's thinning and inner displacements and each slab's far face, which DFT holds as they are. r²SCAN+rVV10 in our DFT code (PAW, 480 eV, dipole correction) relaxed up to 6 Å on each side of the interface, and the same atoms of each slab alone, for up to three pairs of endings. The values are those of the pair with the highest work of separation less the cost of its two cuts, which is the potential's less what the bare slabs gain in DFT.", "check_against_measurements": {"summary": "The works were compared with published values for 30 pairs. The 6 pairs of solid elements, whose values rest on estimated surface energies, were 0.27 J/m² off (root mean square), but the 24 of a metal on a carbide, nitride or boride, mostly measured as liquid drops and then raised by 28% (the median by which the solid metals' calculated surface energies exceed their liquids' measured surface tensions), were 1.3 J/m² too high on average, and their differences hardly beat predicting none (1.15 against 1.26 J/m²). The work functions of 41 faces, nearly all of elements, were 0.31 eV off, and 0.11 eV too low on average. Works between other compounds, and the distance, are unchecked. About a fifth of the library was added after this comparison: most of its magnets, ordered alloys and semimetals, every crystal of over 24 atoms, and those with Pr, Nd or a noble gas.", "properties": {"work of separation": {"bar": "missed, with an error in a change of 1.18 J/m², against a bar of 0.45 and 1.44 for predicting no change", "least_change_taken_as_resolved": "1.45 J/m²"}, "contact potential": {"bar": "missed, with an error in a change of 0.41 eV, against a bar of 0.30 and 0.82 for predicting no change", "least_change_taken_as_resolved": "0.45 eV"}}}, "warnings": ["Nothing tests how far the two crystals would react in time, or whether this interface could be grown. Other faces, endings or oxygen contents can give very different values."], "caution": "Some of these results are doubtful; see the notes after them.", "substrate": {"formula": "TiSi2", "space_group": "Fddd", "lattice_lengths_A": [4.777, 8.226, 8.508], "face": "(111)", "cells_in_the_ending": 1, "outer_planes_before_relaxing": "Si, Si at 0.9 Å, Ti at 1.3 Å, Ti at 2.2 Å (the cut goes through a plane of Si₂, and leaves it partly filled, with Si)", "on_the_relaxed_bare_face": "each element's outermost atom lies at a depth of 0.0 Å for Si and 1.0 Å for Ti", "bare_work_function_eV": 4.58}, "film": {"formula": "TaN", "space_group": "P-62m", "lattice_lengths_A": [5.193, 5.193, 2.905], "face": "(10-11)", "cells_in_the_ending": 1, "outer_planes_before_relaxing": "N, Ta at 0.6 Å, TaN at 1.0 Å, Ta at 1.4 Å", "on_the_relaxed_bare_face": "each element's outermost atom lies at a depth of 0.0 Å for N and 0.6 Å for Ta", "note": "The lattice lengths are the unstrained crystal's, and the bare levels the strained film's.", "bare_work_function_eV": 4.07}, "fit": "4 cells of TaN(10-11) on 5 of TiSi₂(111), with [01-1-1] along [1-21], in 112.5 Å² and 240 atoms; the film is strained by +1.9% and −0.7% in the plane and −0.1% along its normal", "values": {"work_of_separation_J_per_m2": 2.3, "shortest_distance_across_A": 1.81, "contact_potential_eV": -0.51}, "standard_errors": {}, "definitions": {"work_of_separation_J_per_m2": "The energy to part the interface into two relaxed slabs, with the film still strained.", "shortest_distance_across_A": "The shortest distance between an atom of the substrate and one of the film.", "contact_potential_eV": "The film's work function less the substrate's, on the bare faces that join."}, "search": ["the learned potential PET-MAD, with D3's dispersion, relaxed 32 placings, and has a work of separation of 2.68 J/m² for this one", "TiSi₂ ends, before relaxing and in one cell of its face, in Si, Si at 0.9 Å, Ti at 1.3 Å, Ti at 2.2 Å (the cut goes through a plane of Si₂, and leaves it partly filled, with Si)", "TaN ends, before relaxing and in one cell of its face, in N, Ta at 0.6 Å, TaN at 1.0 Å, Ta at 1.4 Å"], "other_endings": [], "bonding": "shortest distance across 1.81 Å (N–Si, the film's atom first); contacts within 1.17 times their covalent radii and 0.7 Å of both atoms' shortest: N–Si 4.4 per nm² at 1.81–1.96 Å, N–Ti 2.7 per nm² at 2.01–2.30 Å, Ta–Si 15.1 per nm² at 2.47–3.21 Å, Ta–Ti 2.7 per nm² at 2.86–3.00 Å", "structure": {"cell_A": [[-8.313, 4.729, 0.0], [-7.156, -9.458, 0.0], [0.0, 0.0, 40.32]], "symbols": "Si Si Ti Ti Si Si Si Si Ti Ti Si Si Si Si Ti Ti Si Si Si Si Ti Ti Si Si Si Si Ti Ti Si Si Si Si Ti Ti Si Si Si Si Ti Ti Si Si Si Si Ti Ti Si Si Si Si Ti Ti Si Si Si Si Ti Ti Si Si Si Si Ti Ti Si Si Si Si Ti Ti Si Si Si Si Ti Ti Si Si Si Si Ti Ti Si Si Si Si Ti Ti Si Si Si Si Ti Ti Si Si Si Si Ti Ti Si Si Si Si Ti Ti Si Si Si Si Ti Ti Si Si Si Si Ti Ti Si Si N Ta Ta N Ta N N Ta Ta N Ta N N Ta Ta N Ta N N Ta Ta N Ta N N Ta Ta N Ta N N Ta Ta N Ta N N Ta Ta N Ta N N Ta Ta N Ta N N Ta Ta N Ta N N Ta Ta N Ta N N Ta Ta N Ta N N Ta Ta N Ta N N Ta Ta N Ta N N Ta Ta N Ta N N Ta Ta N Ta N N Ta Ta N Ta N N Ta Ta N Ta N N Ta Ta N Ta N N Ta Ta N Ta N N Ta Ta N Ta N", "substrate_atoms": 120, "positions_from_the_learned_potential_A": [[-8.32, -5.49, 6.93], [-5.82, -2.7, 7.51], [-9.45, -0.42, 7.85], [-8.28, -3.19, 8.65], [-7.03, -0.97, 9.27], [-5.87, -3.79, 10.0], [-9.49, -1.56, 10.27], [-8.34, -4.31, 11.24], [-7.08, -2.15, 11.55], [-9.47, -0.22, 12.46], [-9.45, -2.74, 12.78], [-7.07, -0.83, 13.71], [-7.13, -3.33, 13.99], [-9.51, -1.41, 14.92], [-9.49, -3.94, 15.25], [-7.1, -2.03, 16.19], [-7.08, -4.54, 16.49], [-9.43, -2.64, 17.43], [-8.3, -0.4, 17.71], [-7.16, -3.22, 18.83], [-5.92, -0.99, 19.02], [-9.64, -3.84, 20.01], [-8.23, -1.69, 20.43], [-6.15, -5.97, 20.96], [-7.12, -0.76, 6.93], [-4.62, 2.03, 7.51], [-8.25, 4.31, 7.85], [-7.08, 1.54, 8.65], [-12.99, -5.7, 9.27], [-4.67, 0.94, 10.0], [-8.29, 3.17, 10.27], [-7.14, 0.41, 11.24], [-5.88, 2.58, 11.55], [-8.27, 4.51, 12.46], [-8.25, 1.99, 12.78], [-13.03, -5.56, 13.71], [-5.94, 1.4, 13.99], [-8.31, 3.32, 14.92], [-8.29, 0.79, 15.25], [-5.91, 2.71, 16.15], [-5.9, 0.18, 16.46], [-8.24, 2.09, 17.38], [-14.33, -5.07, 17.67], [-6.0, 1.52, 18.57], [-11.93, -5.75, 18.7], [-8.31, 0.88, 19.9], [-7.1, 3.22, 19.92], [-5.63, 0.61, 21.16], [-11.87, -0.76, 6.93], [-9.38, 2.03, 7.51], [-4.69, -0.42, 7.85], [-3.52, -3.19, 8.65], [-2.27, -0.97, 9.27], [-9.42, 0.94, 10.0], [-4.74, -1.56, 10.27], [-3.58, -4.31, 11.24], [-2.32, -2.15, 11.55], [-4.71, -0.22, 12.46], [-4.69, -2.74, 12.78], [-2.32, -0.83, 13.71], [-10.69, 1.4, 13.99], [-4.76, -1.41, 14.92], [-4.74, -3.94, 15.25], [-2.35, -2.04, 16.14], [-10.64, 0.16, 16.46], [-4.74, -2.65, 17.45], [-3.61, -0.43, 17.56], [-10.62, 1.48, 18.51], [-1.18, -1.03, 18.83], [-4.8, -3.88, 20.0], [-3.53, -1.69, 19.91], [-10.72, 0.66, 20.92], [-2.36, -0.76, 6.93], [-7.02, -7.42, 7.51], [-10.65, -5.15, 7.85], [-9.48, -7.92, 8.65], [-8.23, -5.7, 9.27], [-7.07, -8.52, 10.0], [-10.69, -6.29, 10.27], [-2.38, 0.41, 11.24], [-8.28, -6.88, 11.55], [-10.67, -4.95, 12.46], [-10.65, -7.47, 12.78], [-8.27, -5.56, 13.71], [-8.33, -8.06, 13.99], [-10.71, -6.14, 14.92], [-3.54, 0.79, 15.25], [-8.3, -6.74, 16.17], [-1.12, 0.18, 16.49], [-10.61, -7.36, 17.36], [-9.62, -5.09, 17.66], [-8.4, -7.98, 18.64], [-7.33, -5.71, 18.88], [-3.7, 0.87, 19.63], [-9.87, -6.38, 20.31], [-1.81, -0.13, 20.97], [-13.07, -5.49, 6.93], [-10.58, -2.7, 7.51], [-5.89, -5.15, 7.85], [-13.03, -3.19, 8.65], [-11.79, -0.97, 9.27], [-10.62, -3.79, 10.0], [-5.94, -6.29, 10.27], [-13.1, -4.31, 11.24], [-11.84, -2.15, 11.55], [-5.91, -4.95, 12.46], [-5.89, -7.47, 12.78], [-11.83, -0.83, 13.71], [-11.89, -3.33, 13.99], [-5.96, -6.14, 14.92], [-14.25, -3.94, 15.25], [-11.88, -1.99, 16.17], [-11.83, -4.52, 16.44], [-5.9, -7.32, 17.47], [-4.78, -5.13, 17.74], [-11.93, -3.18, 18.57], [-10.54, -1.01, 18.99], [-14.23, -3.71, 19.93], [-12.27, -1.65, 20.55], [-12.02, -4.87, 20.89], [-10.19, -0.12, 33.39], [-9.14, 1.46, 32.8], [-7.21, -9.31, 32.52], [-8.26, -7.6, 32.61], [-3.17, -1.45, 32.16], [-9.29, 3.26, 31.62], [-8.85, 0.5, 31.03], [-7.69, 2.24, 30.5], [-10.66, 0.79, 30.12], [-3.23, -2.1, 30.11], [-1.66, -0.69, 29.72], [-7.89, 3.93, 29.16], [-8.66, -8.27, 28.62], [-3.91, -1.79, 28.08], [-9.22, 1.48, 27.67], [-1.8, -1.41, 27.67], [-0.25, 0.02, 27.3], [-10.05, -0.1, 26.72], [-7.24, -7.55, 26.22], [-2.51, -1.1, 25.66], [-7.8, 2.18, 25.26], [-8.7, 4.01, 25.33], [-10.74, 0.72, 24.81], [-8.63, 0.57, 24.31], [-2.27, -2.11, 23.78], [-1.0, -0.35, 23.36], [-7.66, -6.6, 22.84], [-10.85, 0.07, 22.73], [-9.14, 1.59, 22.57], [-8.42, -8.23, 22.01], [-13.76, -4.85, 33.39], [-12.72, -3.27, 32.8], [-3.63, -4.58, 32.52], [-4.68, -2.87, 32.61], [-6.75, -6.18, 32.16], [-12.86, -1.47, 31.62], [-12.43, -4.23, 31.03], [-11.26, -2.49, 30.5], [-14.23, -3.94, 30.12], [-6.81, -6.83, 30.11], [-5.24, -5.42, 29.72], [-11.46, -0.8, 29.16], [-5.08, -3.54, 28.62], [-7.48, -6.52, 28.08], [-12.8, -3.25, 27.67], [-5.38, -6.14, 27.67], [-3.84, -4.71, 27.26], [-13.61, -4.84, 26.75], [-3.68, -2.83, 26.17], [-6.07, -5.8, 25.65], [-11.39, -2.52, 25.2], [-12.3, -0.69, 25.2], [-14.28, -3.99, 24.91], [-12.17, -4.15, 24.32], [-5.86, -6.82, 23.84], [-4.67, -5.05, 23.15], [-3.98, -1.86, 22.63], [-14.47, -4.63, 22.93], [-12.91, -3.2, 22.54], [-5.07, -3.4, 21.95], [-4.24, -0.12, 33.39], [-3.2, 1.46, 32.8], [-9.58, -4.58, 32.52], [-10.63, -2.87, 32.61], [-12.69, -6.18, 32.16], [-10.5, -6.2, 31.62], [-2.9, 0.5, 31.03], [-8.9, -7.22, 30.5], [-4.71, 0.79, 30.12], [-5.6, 2.63, 30.11], [-11.19, -5.42, 29.72], [-9.1, -5.53, 29.16], [-11.03, -3.54, 28.62], [-6.27, 2.94, 28.08], [-3.28, 1.48, 27.67], [-11.33, -6.14, 27.67], [-9.79, -4.71, 27.26], [-4.12, -0.1, 26.72], [-9.64, -2.83, 26.16], [-12.01, -5.84, 25.62], [-9.03, -7.29, 25.27], [-9.94, -5.47, 25.23], [-4.82, 0.7, 24.81], [-2.72, 0.59, 24.33], [-4.7, 2.58, 23.7], [-10.55, -5.19, 23.16], [-10.06, -1.86, 22.49], [-4.98, -0.07, 22.79], [-3.34, 1.43, 22.42], [-10.87, -3.64, 21.74], [-7.82, -4.85, 33.39], [-6.77, -3.27, 32.8], [-6.0, 0.14, 32.52], [-7.05, 1.86, 32.61], [-9.11, -1.45, 32.16], [-6.92, -1.47, 31.62], [-6.48, -4.23, 31.03], [-5.32, -2.49, 30.5], [-8.29, -3.94, 30.12], [-9.18, -2.1, 30.11], [-7.61, -0.69, 29.72], [-5.52, -0.8, 29.16], [-7.45, 1.19, 28.62], [-9.85, -1.79, 28.08], [-6.85, -3.25, 27.67], [-7.75, -1.41, 27.67], [-6.21, 0.01, 27.25], [-7.69, -4.82, 26.72], [-6.03, 1.88, 26.17], [-8.46, -1.11, 25.61], [-5.45, -2.56, 25.21], [-6.37, -0.75, 25.19], [-8.39, -4.02, 24.81], [-6.31, -4.11, 24.26], [-8.34, -2.16, 23.66], [-7.08, -0.48, 23.16], [-6.44, 3.06, 22.66], [-8.54, -4.78, 22.85], [-7.09, -3.37, 22.31], [-7.2, 1.23, 21.81]], "relaxed_positions_A": [[-8.32, -5.49, 6.93], [-5.82, -2.7, 7.51], [-9.45, -0.42, 7.85], [-8.28, -3.19, 8.65], [-7.03, -0.97, 9.27], [-5.87, -3.79, 10.0], [-9.49, -1.56, 10.27], [-8.34, -4.31, 11.24], [-7.08, -2.15, 11.55], [-9.47, -0.22, 12.46], [-9.45, -2.74, 12.78], [-7.07, -0.83, 13.71], [-7.13, -3.33, 13.99], [-9.51, -1.41, 14.92], [-9.49, -3.94, 15.25], [-7.12, -2.02, 16.21], [-7.09, -4.54, 16.51], [-9.45, -2.64, 17.44], [-8.3, -0.4, 17.74], [-7.18, -3.2, 18.83], [-5.93, -0.98, 19.07], [-9.63, -3.82, 20.05], [-8.13, -1.68, 20.54], [-6.13, -6.0, 21.02], [-7.12, -0.76, 6.93], [-4.62, 2.03, 7.51], [-8.25, 4.31, 7.85], [-7.08, 1.54, 8.65], [-12.99, -5.7, 9.27], [-4.67, 0.94, 10.0], [-8.29, 3.17, 10.27], [-7.14, 0.41, 11.24], [-5.88, 2.58, 11.55], [-8.27, 4.51, 12.46], [-8.25, 1.99, 12.78], [-13.03, -5.56, 13.71], [-5.94, 1.4, 13.99], [-8.31, 3.32, 14.92], [-8.29, 0.79, 15.25], [-5.92, 2.71, 16.17], [-5.9, 0.18, 16.47], [-8.25, 2.09, 17.38], [-14.32, -5.08, 17.69], [-6.01, 1.5, 18.6], [-11.94, -5.78, 18.77], [-8.32, 0.85, 19.95], [-7.12, 3.22, 19.96], [-5.63, 0.59, 21.2], [-11.87, -0.76, 6.93], [-9.38, 2.03, 7.51], [-4.69, -0.42, 7.85], [-3.52, -3.19, 8.65], [-2.27, -0.97, 9.27], [-9.42, 0.94, 10.0], [-4.74, -1.56, 10.27], [-3.58, -4.31, 11.24], [-2.32, -2.15, 11.55], [-4.71, -0.22, 12.46], [-4.69, -2.74, 12.78], [-2.32, -0.83, 13.71], [-10.69, 1.4, 13.99], [-4.76, -1.41, 14.92], [-4.74, -3.94, 15.25], [-2.36, -2.04, 16.17], [-10.65, 0.16, 16.48], [-4.75, -2.62, 17.45], [-3.6, -0.42, 17.6], [-10.59, 1.46, 18.55], [-1.2, -1.03, 18.85], [-4.8, -3.87, 20.07], [-3.52, -1.7, 19.9], [-10.71, 0.58, 20.96], [-2.36, -0.76, 6.93], [-7.02, -7.42, 7.51], [-10.65, -5.15, 7.85], [-9.48, -7.92, 8.65], [-8.23, -5.7, 9.27], [-7.07, -8.52, 10.0], [-10.69, -6.29, 10.27], [-2.38, 0.41, 11.24], [-8.28, -6.88, 11.55], [-10.67, -4.95, 12.46], [-10.65, -7.47, 12.78], [-8.27, -5.56, 13.71], [-8.33, -8.06, 13.99], [-10.71, -6.14, 14.92], [-3.54, 0.79, 15.25], [-8.31, -6.73, 16.2], [-1.12, 0.19, 16.48], [-10.62, -7.36, 17.39], [-9.61, -5.09, 17.71], [-8.4, -7.96, 18.69], [-7.32, -5.72, 18.94], [-3.67, 0.88, 19.68], [-9.85, -6.36, 20.35], [-1.78, -0.27, 21.06], [-13.07, -5.49, 6.93], [-10.58, -2.7, 7.51], [-5.89, -5.15, 7.85], [-13.03, -3.19, 8.65], [-11.79, -0.97, 9.27], [-10.62, -3.79, 10.0], [-5.94, -6.29, 10.27], [-13.1, -4.31, 11.24], [-11.84, -2.15, 11.55], [-5.91, -4.95, 12.46], [-5.89, -7.47, 12.78], [-11.83, -0.83, 13.71], [-11.89, -3.33, 13.99], [-5.96, -6.14, 14.92], [-14.25, -3.94, 15.25], [-11.89, -2.01, 16.19], [-11.85, -4.53, 16.45], [-5.92, -7.32, 17.48], [-4.76, -5.12, 17.77], [-11.93, -3.2, 18.61], [-10.56, -1.01, 19.01], [-14.21, -3.71, 19.96], [-12.25, -1.69, 20.62], [-12.02, -4.88, 20.96], [-10.16, -0.14, 33.47], [-9.11, 1.44, 32.88], [-7.18, -9.33, 32.6], [-8.23, -7.62, 32.69], [-3.14, -1.47, 32.24], [-9.26, 3.25, 31.7], [-8.82, 0.48, 31.11], [-7.66, 2.22, 30.58], [-10.63, 0.77, 30.2], [-3.2, -2.12, 30.19], [-1.63, -0.71, 29.8], [-7.86, 3.91, 29.24], [-8.63, -8.28, 28.7], [-3.88, -1.81, 28.16], [-9.19, 1.46, 27.75], [-1.77, -1.43, 27.75], [-0.22, 0.01, 27.38], [-10.03, -0.13, 26.79], [-7.2, -7.57, 26.3], [-2.49, -1.12, 25.74], [-7.76, 2.16, 25.34], [-8.68, 3.99, 25.42], [-10.71, 0.71, 24.88], [-8.61, 0.56, 24.36], [-2.27, -2.13, 23.87], [-0.99, -0.36, 23.44], [-7.63, -6.64, 22.91], [-10.84, 0.01, 22.83], [-9.16, 1.58, 22.61], [-8.41, -8.3, 22.08], [-13.73, -4.87, 33.47], [-12.69, -3.29, 32.88], [-3.6, -4.6, 32.6], [-4.65, -2.89, 32.69], [-6.72, -6.2, 32.24], [-12.83, -1.48, 31.7], [-12.4, -4.25, 31.11], [-11.24, -2.51, 30.58], [-14.2, -3.96, 30.2], [-6.78, -6.85, 30.19], [-5.21, -5.44, 29.8], [-11.43, -0.82, 29.24], [-5.05, -3.55, 28.7], [-7.45, -6.54, 28.16], [-12.77, -3.27, 27.75], [-5.35, -6.16, 27.75], [-3.8, -4.73, 27.34], [-13.59, -4.87, 26.83], [-3.64, -2.85, 26.26], [-6.05, -5.82, 25.72], [-11.35, -2.56, 25.29], [-12.27, -0.71, 25.29], [-14.25, -4.02, 24.98], [-12.16, -4.17, 24.4], [-5.84, -6.85, 23.92], [-4.64, -5.09, 23.24], [-3.97, -1.89, 22.73], [-14.46, -4.7, 23.03], [-12.89, -3.24, 22.61], [-5.03, -3.46, 22.02], [-4.21, -0.14, 33.47], [-3.17, 1.44, 32.88], [-9.55, -4.6, 32.6], [-10.6, -2.89, 32.69], [-12.66, -6.2, 32.24], [-10.47, -6.21, 31.7], [-2.87, 0.48, 31.11], [-8.87, -7.24, 30.58], [-4.68, 0.77, 30.2], [-5.57, 2.61, 30.19], [-11.16, -5.44, 29.8], [-9.07, -5.55, 29.24], [-11.0, -3.55, 28.7], [-6.24, 2.92, 28.16], [-3.25, 1.46, 27.75], [-11.3, -6.16, 27.75], [-9.75, -4.72, 27.35], [-4.1, -0.13, 26.8], [-9.58, -2.84, 26.26], [-11.98, -5.85, 25.71], [-9.0, -7.31, 25.36], [-9.9, -5.47, 25.33], [-4.78, 0.7, 24.89], [-2.7, 0.57, 24.42], [-4.62, 2.59, 23.8], [-10.51, -5.16, 23.26], [-10.0, -1.88, 22.63], [-4.95, -0.08, 22.88], [-3.31, 1.4, 22.48], [-10.82, -3.63, 21.85], [-7.79, -4.87, 33.47], [-6.75, -3.29, 32.88], [-5.97, 0.13, 32.6], [-7.02, 1.84, 32.69], [-9.08, -1.47, 32.24], [-6.89, -1.48, 31.7], [-6.45, -4.25, 31.11], [-5.29, -2.51, 30.58], [-8.26, -3.96, 30.2], [-9.15, -2.12, 30.19], [-7.58, -0.71, 29.8], [-5.49, -0.82, 29.24], [-7.42, 1.18, 28.7], [-9.82, -1.81, 28.16], [-6.82, -3.27, 27.75], [-7.72, -1.43, 27.75], [-6.18, -0.0, 27.34], [-7.66, -4.85, 26.8], [-5.99, 1.87, 26.27], [-8.43, -1.12, 25.69], [-5.41, -2.57, 25.3], [-6.34, -0.74, 25.28], [-8.35, -4.03, 24.91], [-6.26, -4.13, 24.36], [-8.25, -2.18, 23.77], [-7.04, -0.48, 23.24], [-6.39, 3.01, 22.81], [-8.49, -4.79, 22.96], [-7.02, -3.4, 22.43], [-7.17, 1.25, 21.9]], "largest_force_eV_per_A": 0.021}, "notes_on_the_results": {"warnings": ["The joined cell has rearranged, moving an atom of Si in TiSi₂ by 1.8 Å, and another search could end elsewhere."]}, "run_times": ["structure search with the learned potential PET-MAD and D3 (240 atoms): 483 s on 16 vCPUs (AMD EPYC).", "r²SCAN+rVV10 relaxation of a slab in our DFT code, 3 runs (120 to 240 atoms): 116 to 1,171 s each on 16 vCPUs (AMD EPYC).", "r²SCAN+rVV10 single point of a slab in our DFT code (240 atoms): 349 s on 60 vCPUs (Intel Xeon).", "r²SCAN+rVV10 single point of a slab in our DFT code, 2 runs (120 atoms): 96 to 124 s each on 16 vCPUs (AMD EPYC)."]}